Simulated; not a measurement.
{"formula": "Ba2AgTeO6", "space_group": "Fm-3m", "property": "relaxed structure and formation energy", "method": {"name": "r²SCAN", "program": "dft", "known_error": "On oxides and halides in our tests, it missed measured formation enthalpies by 0.07 eV per atom and volumes by 1% on average. Its competing phases and elements may have used any of our builds. Put on one zero, their energies agreed within 0.13 meV per atom in nine of ten, but about one magnetic run in fifty ended in another state."}, "notes": ["A learned potential took the relaxation's first steps, and DFT finished it. No distortion of lower symmetry was looked for, except any that an order of spins or orbitals brings, so the crystal may be unstable against one.", "The values with spin–orbit coupling rest on a further run, with no atom moved and the spins started along c. All the others leave it out.", "The hull is built from a list of measured and predicted phases of these elements, in the same method. Most of those were relaxed by a learned potential and then loosely by DFT, which in a few left the potential's cell as it was.", "In our tests the cohesive energies of 22 transition metals missed by 0.4 eV per atom on average, and a compound carries its elements' errors in proportion.", "The states at the Fermi level are averaged over about 0.1 eV.", "The formation energy is relative to fcc Ag, bcc Ba, trigonal Te and O₂ molecules.", "Without a U, r²SCAN can turn an insulating oxide or halide with moments into a metal.", "r²SCAN can give a metal moments that are too large, or that the real one lacks, and can choose the wrong order."], "caution": "Some of these results are doubtful; see the notes after them.", "values": {"formation_energy_eV_per_atom": -1.872, "energy_above_hull_meV_per_atom": 7, "cohesive_energy_eV_per_atom": 4.5, "band_gap_eV": 0.0, "states_at_fermi_level_per_eV_per_atom": 0.28, "unenhanced_sommerfeld_coefficient_mJ_per_K2_per_mol_of_atoms": 0.67, "density_g_per_cm3": 6.91, "volume_Å3_per_atom": 14.57, "magnetic_order": "ferromagnetic", "kind_of_order_is_decided_in_this_method": false, "net_moment_μB_per_formula_unit": 0.26, "formation_energy_with_spin_orbit_eV_per_atom": -1.866, "band_gap_with_spin_orbit_eV": 0.0, "dimensions_of_bonding": 3, "is_polar": false, "nearest_neighbours_Å": {"Te–O": 1.94, "Ag–O": 2.24, "Ba–O": 2.96}, "neighbours": {"Ag": "6 O at 2.24 Å [AgO₆ octahedron]", "Ba": "12 O at 2.96 Å [BaO₁₂ cuboctahedron]", "Te": "6 O at 1.94 Å [TeO₆ octahedron]", "O": "1 Te at 1.94 Å, 1 Ag at 2.24 Å (Te–O–Ag 180°) and 4 Ba at 2.96 Å"}, "shortest_distances_of_other_pairs_Å": {"Ag–Ba": 3.62}, "lowest_mixture_of_other_formulas": [{"formula": "Ba3Te2O9", "space_group": "P6_3/mmc", "share_of_atoms": 0.583, "formation_energy_eV_per_atom": -2.157, "structure_is_from": "the Materials Project"}, {"formula": "BaAg2O4", "space_group": "I4_1/a", "share_of_atoms": 0.175, "formation_energy_eV_per_atom": -1.074, "structure_is_by_analogy": true}, {"formula": "Ba3TeO6", "space_group": "P-1", "share_of_atoms": 0.167, "formation_energy_eV_per_atom": -2.497, "structure_is_by_analogy": true}, {"formula": "Ag2O", "space_group": "Pn-3m", "share_of_atoms": 0.075, "formation_energy_eV_per_atom": -0.148, "structure_is_from": "the Materials Project"}], "energy_above_that_mixture_meV_per_atom": 1}, "structure": {"cell": {"a": 8.353}, "sites": [["Ag", "4a", 0, 0, 0], ["Ba", "8c", 0.25, 0.25, 0.25], ["Te", "4b", 0.5, 0.5, 0.5], ["O", "24e", 0.2681, 0, 0]], "relaxed_in": "r²SCAN", "before_relaxation": {"source": "a calculated one from the Alexandria database", "space_group": "Fm-3m", "cell": {"a": 8.457}, "sites": [["Ag", "4a", 0, 0, 0], ["Ba", "8c", 0.25, 0.25, 0.25], ["Te", "4b", 0.5, 0.5, 0.5], ["O", "24e", 0.2675, 0, 0]]}}, "notes_on_the_results": {"notes": ["Through its 6 O, Ag shares faces with 8 Ba, and corners with 6 Te. Through its 12 O, Ba shares faces with 4 Ag, 6 Ba and 4 Te, and corners with 12 Ba. Through its 6 O, Te shares faces with 8 Ba, and corners with 6 Ag.", "The crystal lies 7 meV per atom above another structure of this formula, one from our own calculations in space group I4/m. That structure has a formation energy of −1.879 eV per atom and 14.8 Å³ per atom, and is listed with 10 atoms in its primitive cell. On its own mesh of k-points, that structure's gap is 0.2 eV in r²SCAN (a full calculation may find another magnetic order, and a gap that differs by about 1 eV).", "The magnetic order is undecided, since the lowest states are too close to rank with confidence.", "Its electrons could fill whole bands, but these overlap the next by at least 0.78 eV.", "Its states at the Fermi level have no value with spin–orbit coupling, since the ground state and the further runs with it and without it don't all have the same net moment, which may or may not be the coupling's doing."]}, "run_times": {"relaxation_and_ground_state": ["The learned potential PET-MAD, first guess at the structure, which DFT may not use (10 atoms): 13 s on 4 vCPUs (AMD EPYC).", "r²SCAN single point, 15 runs: from 6 s (10 atoms, 5×5×5 k-mesh, light settings) to 22 s (10 atoms, 9×9×9 k-mesh, spin-polarised) on 4 vCPUs, summing to 2.9 min.", "r²SCAN relaxation, 3 runs (10 atoms, 7×7×7 k-mesh, spin-polarised): from 8 s (5 steps) to 32 s (8 steps) on 16 vCPUs (AMD EPYC), summing to 61 s.", "r²SCAN relaxation (10 atoms, 7×7×7 k-mesh, 4 steps): 11 s on 4 vCPUs (Intel Xeon).", "r²SCAN single point with band energies (10 atoms, 9×9×9 k-mesh, bands at 68 k-points, spin-polarised): 14 s on 16 vCPUs (AMD EPYC).", "r²SCAN single point with density of states (10 atoms, 5×5×5 k-mesh, 10×10×10 k-mesh for the density of states, spin-polarised): 17 s on 4 vCPUs (Intel Xeon).", "r²SCAN+SOC single point with density of states (10 atoms, 5×5×5 k-mesh, 10×10×10 k-mesh for the density of states): 22 s on 16 vCPUs (AMD EPYC).", "Together these used 40 vCPU-minutes."]}}